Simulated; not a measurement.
{"formula": "Y2NiSb", "space_group": "Amm2", "property": "electric field gradients and quadrupole couplings", "method": {"name": "r²SCAN", "program": "our DFT code", "known_error": "In our tests on 74 crystals, 83 quadrupole couplings of various elements lay typically 10% from the measured ones, and within 25% four times in five, though small ones can be far off."}, "notes": ["The gradients are for atoms at rest. Vzz is the tensor's principal value of largest size. A coupling is the size of eQVzz/h, for the isotope's tabulated quadrupole moment Q (Stone, IAEA, INDC(NDS)-0833, 2021). A site's number counts its element's sites in the structure's order.", "Spin–orbit coupling is left out, which can move the gradients at and beside Sb. In our tests it moved some heavy elements' by next to nothing, and Bi's in Bi₂Se₃ by over half.", "The gradient at Ni is less sure than the known error says. In our repeats of gradients over 0.3 × 10²¹ V/m² that passed our other checks, our DFT code's and VASP's sizes differed by over a quarter at 17 of 48 sites of Ni and 12 of 44 of Ir, against 4% of all others."], "caution": "Some of these results are doubtful; see the notes after them.", "values": {"sites": {"Y1": {"Vzz_1e21_V_per_m2": -4.61, "asymmetry": 0.27}, "Y2": {"Vzz_1e21_V_per_m2": 4.21, "asymmetry": 0.95}, "Ni": {"Vzz_1e21_V_per_m2": 0.92, "asymmetry": 0.77, "isotope": "61Ni", "quadrupole_coupling_size_MHz": 3.58, "highest_NQR_line_MHz": 1.96}, "Sb": {"Vzz_1e21_V_per_m2": -6.39, "asymmetry": 0.28, "Vzz_axis": "along b", "isotope": "121Sb", "quadrupole_coupling_size_MHz": 83.9, "highest_NQR_line_MHz": 24.8}}}, "structure": {"cell": {"a": 4.166, "b": 4.154, "c": 11.06}, "sites": [["Y", "2a", 0, 0, 0], ["Y", "2b", 0.5, 0, 0.2915], ["Ni", "2a", 0, 0, 0.7407], ["Sb", "2b", 0.5, 0, 0.582]], "relaxed_in": "r²SCAN", "starting_structure": "a calculated one from the Alexandria database"}, "ground_state": {"method": "r²SCAN", "program": "our DFT code", "energy_above_hull_meV_per_atom": 89, "magnetic_order": "none"}, "notes_on_the_results": {"notes": ["By Löwdin's projections, Sb's p orbital along the axis of Vzz holds 1.34 electrons, and the two across it 1.33 each on average. These counts move charge from anions to cations, so they compare only between sites with like neighbours, and to about 0.03 electron. In our tests an imbalance of under 0.2 electron followed the gradient poorly.", "At Y1, Y2 and Ni, a coarser mesh of k-points may change the gradient by up to a quarter, or by 0.04 × 10²¹ V/m² where it is small.", "Where the asymmetry is near 1, Vzz's sign and axis say little.", "The remaining notes are on the crystal's structure and ground state.", "Another structure of this formula, one built by analogy with a form of La₂NiSb, in space group Pnma, lies 83 meV per atom below the crystal."]}, "run_times": {"this_property": ["Our DFT code, r²SCAN single point with electric field gradients, 2 runs (4 atoms): 59 s (4,200 k-points) and 72 s (11,172 k-points) on 16 vCPUs (Intel Xeon).", "Our DFT code, r²SCAN single point (4 atoms, 2,160 k-points): 96 s on 4 vCPUs (Intel Xeon).", "Together these used 41 vCPU-minutes."]}}